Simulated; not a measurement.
{"formula": "CaAu(SeO3)2", "space_group": "C2/c", "property": "electric field gradients and quadrupole couplings", "method": {"name": "r²SCAN", "program": "dft", "known_error": "These runs use the DFT code's usual PAW data, as the ground state did."}, "notes": ["The gradients are for atoms at rest. Vzz is the tensor's principal value of largest size. A coupling is the size of eQVzz/h, for the isotope's tabulated quadrupole moment Q (Stone, IAEA, INDC(NDS)-0833, 2021). A site's number counts its element's sites in the structure's order.", "Spin–orbit coupling is left out, which can move the gradients at and beside Au. In our tests it moved some heavy elements' by next to nothing, and Bi's in Bi₂Se₃ by over half.", "The gradients are those of the magnetic state, whose order, uneven filling of the orbitals or slight distortion can give a site a gradient or an asymmetry that the structure's symmetry forbids. Where it makes a site's atoms differ, the largest is given. An NQR line leaves out the hyperfine field of that order, which would split it.", "The remaining notes are on the crystal's structure and ground state.", "r²SCAN can choose the wrong magnetic order, or give one to a crystal that really has none."], "caution": "Some of these results are doubtful; see the notes after them.", "values": {"sites": {"Ca": {"Vzz_1e21_V_per_m2": -0.77, "asymmetry": 0.08, "isotope": "43Ca", "quadrupole_coupling_size_MHz": 0.756, "highest_NQR_line_MHz": 0.162}, "Au": {"Vzz_1e21_V_per_m2": 20.0, "asymmetry": 0.51, "Vzz_axis": "at 87° to its shortest bond (to O)", "isotope": "197Au", "quadrupole_coupling_size_MHz": 264, "highest_NQR_line_MHz": 138}, "Se": {"Vzz_1e21_V_per_m2": -35.6, "asymmetry": 0.17}, "O1": {"Vzz_1e21_V_per_m2": 11.9, "asymmetry": 0.81, "isotope": "17O", "quadrupole_coupling_size_MHz": 7.37, "highest_NQR_line_MHz": 2.01}, "O2": {"Vzz_1e21_V_per_m2": 12.2, "asymmetry": 0.86, "isotope": "17O", "quadrupole_coupling_size_MHz": 7.53, "highest_NQR_line_MHz": 2.04}, "O3": {"Vzz_1e21_V_per_m2": 14.0, "asymmetry": 0.17, "isotope": "17O", "quadrupole_coupling_size_MHz": 8.65, "highest_NQR_line_MHz": 2.58}}}, "structure": {"cell": {"a": 7.767, "b": 5.279, "c": 14.977, "beta": 87.44}, "sites": [["Ca", "4e", 0, 0.0725, 0.25], ["Au", "4a", 0, 0, 0], ["Se", "8f", 0.134, 0.5024, 0.3916], ["O", "8f", 0.042, 0.2987, 0.0977], ["O", "8f", 0.0313, 0.2101, 0.878], ["O", "8f", 0.2007, 0.4333, 0.2873]], "relaxed_in": "r²SCAN", "starting_structure": "a guess, made by putting other elements into a known structure and scaling its cell"}, "ground_state": {"method": "r²SCAN", "program": "dft", "energy_above_hull_meV_per_atom": 88, "magnetic_order": "antiferromagnetic"}, "notes_on_the_results": {"notes": ["By Löwdin's projections in the DFT code, Au's d orbitals hold 9.34 electrons, and dxy + dx²−y² − (dxz + dyz)/2 − dz² is −0.42, with z along the axis of Vzz. These counts move charge from anions to cations, so they compare only between sites with like neighbours, and to about 0.03 electron. A positive imbalance makes Vzz more positive, but uneven p orbitals, which aren't counted, often outweigh it.", "The gradient at Au is less sure than the known error says. Those of linear gold(I) were 11 to 38% too small, and those of square-planar gold(III) up to 1.9 mm/s off, most of all where the measured one is near zero.", "Where the asymmetry is near 1, Vzz's sign and axis say little.", "The remaining notes are on the crystal's structure and ground state.", "Without a U, the gap in r²SCAN of a compound with moments on an open d shell can be several times too narrow."]}, "run_times": {"this_property": ["r²SCAN single point with electric field gradients (40 atoms, 64 k-points, spin-polarised): 3.8 min on 16 vCPUs (Intel Xeon).", "r²SCAN single point (40 atoms, 64 k-points, spin-polarised): 3.0 min on 16 vCPUs (AMD EPYC).", "Together these used 1.8 vCPU-hours."]}}